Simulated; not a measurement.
{"formula": "Cu4Zn", "space_group": "C2/m", "property": "Bader charges", "method": {"name": "r²SCAN, with Bader's analysis of the density", "program": "our DFT code", "known_error": "In our tests on over 100 crystals, our DFT code's and VASP's mean charges of an element differed by 0.01 e in the median, and by about 0.3 e at most, in perchlorates, where our DFT code's match a calculation with all the electrons."}, "notes": ["A Bader charge is not an oxidation state: in a salt it's usually smaller, and in an alloy it also counts how the atoms share the space.", "Our own script averages the atoms' charges, and gives any maximum of the density on a bond between two like atoms of a non-metal or metalloid to those atoms.", "Electrons between the atoms, as in an electride, count as an atom's unless the density has a maximum there.", "The remaining notes are on the crystal's structure and ground state.", "Another structure of this formula, one from Alexandria in space group I4/m, lies 10 meV per atom below the crystal."], "values": {"mean_charges_e": {"Cu": -0.05, "Zn": 0.19}, "mean_basin_volumes_Å3": {"Cu": 11.8, "Zn": 11.8}}, "structure": {"cell": {"a": 8.469, "b": 2.582, "c": 6.259, "beta": 120.18}, "sites": [["Cu", "4i", 0.1981, 0, 0.7973], ["Cu", "4i", 0.3988, 0, 0.5967], ["Zn", "2a", 0, 0, 0]], "relaxed_in": "r²SCAN", "starting_structure": "a calculated one from the Alexandria database"}, "ground_state": {"method": "r²SCAN", "program": "our DFT code", "energy_above_hull_meV_per_atom": 14, "magnetic_order": "none"}, "run_times": {"this_property": ["Our DFT code, r²SCAN single point with Bader charges (5 atoms, 1,600 k-points): 32 s on 4 vCPUs (Intel Xeon)."]}}